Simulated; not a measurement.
{"formula": "Bi4Ti3O12", "space_group": "Pc", "property": "point defect", "of": {"defect": "interstitial Ti"}, "method": {"name": "HSE06 supercell at one k-point, with the atoms held where r²SCAN left them after a search in PBEsol, and corrected for its size", "program": "VASP 6.6.1, with our DFT code for the band gap and the permittivities, and pydefect 0.10.1 for the correction", "known_error": "This sort of defect wasn't checked systematically, but donors' levels deeper than 0.1 eV were 0.3 eV from measured ones on average, and anion vacancies' 0.5 eV."}, "notes": ["Charges from +4 to +2 were calculated, in a supercell of 152 atoms whose images lie 10.9 Å apart. There, at one mean-value k-point, away from Γ, VASP relaxed ten defect structures with PBEsol, and then, with r²SCAN, the best at each charge that the defect held. A relaxation stops, often at its first step in the second functional, once it is predicted to gain under 4 meV more in the first or 8 meV in the second, and that gain is counted. One that runs out of steps may have up to 50 meV left. The size correction (after Kumagai and Oba) uses a static permittivity of 51 to 102 by axis.", "Where Ti has a partly filled d or f shell, its levels are less sure, since its structures and spins come from semilocal functionals, and a hybrid too can misplace such a shell.", "Only its likeliest places were calculated, so a lower one may have been missed. Only the nearest neighbours are listed, so longer bonds may be left out.", "In such a compound of Bi and Ti, HSE06's gap may be too wide as well as too narrow, and the levels' depths err with it.", "The remaining notes are on the crystal's structure and ground state.", "With spin–orbit coupling a gap in r²SCAN is usually too narrow, so it needn't be nearer the real one than the gap without."], "caution": "The crystal's structure or ground state is in some doubt; see the notes after the results.", "values": {"host_band_gap_eV": 3.83, "stable_charges": null, "transition_levels": [{"charges": "+4/+2", "above_valence_band_eV": 2.86, "below_conduction_band_eV": 0.97}, {"charges": "+2/+1", "above_valence_band_eV": null, "below_conduction_band_eV": null}, {"charges": "+1/0", "above_valence_band_eV": null, "below_conduction_band_eV": null}]}, "structure": {"cell": {"a": 16.789, "b": 5.41, "c": 5.464, "beta": 99.33}, "sites": [["Bi", "2a", 0, 0.227, 0], ["Bi", "2a", 0.154, 0.2712, 0.5815], ["Bi", "2a", 0.4459, 0.2464, 0.7437], ["Bi", "2a", 0.7114, 0.25, 0.8803], ["Ti", "2a", 0.3225, 0.2508, 0.2317], ["Ti", "2a", 0.5814, 0.2524, 0.3573], ["Ti", "2a", 0.8346, 0.252, 0.49], ["O", "2a", 0.0782, 0.4896, 0.8176], ["O", "2a", 0.0784, 0.01, 0.3177], ["O", "2a", 0.2183, 0.3041, 0.1861], ["O", "2a", 0.3347, 0.0352, 0.5378], ["O", "2a", 0.3584, 0.4838, 1.0006], ["O", "2a", 0.4656, 0.1856, 0.348], ["O", "2a", 0.5661, 0.4633, 0.6677], ["O", "2a", 0.6004, 0.0267, 0.1244], ["O", "2a", 0.6983, 0.3229, 0.4671], ["O", "2a", 0.8001, 0.0282, 0.2177], ["O", "2a", 0.8276, 0.4515, 0.8026], ["O", "2a", 0.9397, 0.191, 0.5527]], "relaxed_in": "r²SCAN", "starting_structure": "a calculated one from the Materials Project"}, "ground_state": {"method": "r²SCAN", "program": "our DFT code", "energy_above_hull_meV_per_atom": 0, "magnetic_order": "none"}, "notes_on_the_results": {"notes": ["VASP then ran HSE06 on three of the defect's structures and on the perfect cell, with the atoms held. Those are the states that were stable in r²SCAN or might become so, with any other spin that lay lowest in PBEsol but that neither of the two could hold, and the hybrid hasn't tested any other charge. The valence-band top is the perfect cell's highest level, moved by r²SCAN's step from its k-point to the true top, and the gap of 3.8 eV is HSE06's by our DFT code. These values leave out spin–orbit coupling, which narrows the ground state's gap by 0.13 eV.", "As the Fermi level rises through the gap, the defect's charge seems to go from +4 to +2, then +1, then 0. (+4/+2) lies 2.86 eV above the valence-band top and 0.97 eV below the conduction-band bottom. It takes more than one electron at once, but there the charge +3 lies 0.01 eV higher, so near that a negative U isn't shown. (+2/+1) isn't settled: at a charge of +1, its electron might trap itself in so polar a crystal, and no distortion that would trap it was calculated. (+1/0) isn't settled: at a charge of +1, its electron might trap itself in so polar a crystal, and no distortion that would trap it was calculated. It isn't known whether the defect can turn negative.", "Counting from the valence-band top, the study from r²SCAN's energies, in the same gap, has (+4/+3) at 2.90 eV; (+3/+2) at 2.93 eV; (+2/+1) not settled; (+1/0) not settled. Not all of that study's levels are settled.", "At a charge of +4, it has 5 O at 1.82 to 1.98 Å, and one Bi atom has moved 1.3 Å away from it. At a charge of +2, it has 5 O at 1.83 to 2.15 Å, and one Bi atom has moved 1.1 Å away from it.", "The remaining notes are on the crystal's structure and ground state.", "The ground state's band edges weren't searched for again with spin–orbit coupling, so its gap with that may be too wide.", "Without spin–orbit coupling, a wide gap in r²SCAN of an oxide of Bi is typically within about 10% of the measured edge of absorption."]}, "run_times": {"this_property": ["Our DFT code, r²SCAN single point (38 atoms, 24 k-points): 41 s on 4 vCPUs (AMD EPYC).", "Our DFT code, HSE06 single point with band energies (38 atoms, 30 k-points, bands at 4 k-points): 5.2 min on 32 vCPUs (AMD EPYC).", "Our DFT code, r²SCAN single point with band energies (38 atoms, 50 k-points, bands at 4 k-points): 23 s on 16 vCPUs (AMD EPYC).", "Our DFT code, r²SCAN DFPT Γ-point phonons, permittivity and Born charges with their ground state (38 atoms, 40 k-points, further k-points of its own for the field's response): 6.8 min on 16 vCPUs (AMD EPYC).", "Our DFT code, r²SCAN DFPT Γ-point phonons with their ground state (38 atoms, 120 k-points): 25 min on 16 vCPUs (AMD EPYC).", "pydefect, finite-size charge corrections, 16 runs: 2 to 4 s each on 4 vCPUs, summing to 49 s.", "Its runs, timed or not, include those on the perfect crystal, and the semilocal search for the defect's structures."]}}